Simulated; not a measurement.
{"material": "amorphous Be₀.₈Al₀.₂O₁.₁ on Si", "family": "amorphous insulators on silicon, germanium and other cubic channels", "design": {"channel": "Si", "host": "Be", "guest": "Al", "share": 0.2, "nitrogen": 0}, "what": "one cell of amorphous Be₀.₈Al₀.₂O₁.₁", "formula": "Al14Be56O77", "method": "Quenched from the melt with the learned potential PET-MAD, which also gave the vibrations, and relaxed with its cell in r²SCAN (our DFT code). The gap with vibrations is from one snapshot, so its difference from the gap at rest is noisy. A gap is at Γ. It passes over one filled level for every 20 anions, and up to as many empty ones that are spread over fewer than ten atoms. The optical permittivity is from r²SCAN in VASP.", "check_against_measurements": {"summary": "This method failed its check, against internal photoemission from one group on 12 channels and photoemission from seven groups on silicon. Between channels, a change in the insulator's conduction edge over the channel's valence edge was 0.68 eV off (root mean square), where 0.5 was allowed and predicting no change gives 0.70. A change of insulator was 0.69 eV off for electrons, against 0.64, and 0.87 for holes, against 0.92. Without silica, both were about twice as far off as predicting no change. Against internal photoemission, the conduction edges of insulators other than silica lay 0.5 eV too low on silicon, on average, and 0.5 eV too high on germanium. Barriers for holes were 0.7 eV too high on average, and Al₂O₃'s and HfO₂'s on silicon 0.9 to 2.3 eV too high. Nine of the alloy channels weren't compared, SiGe among them. The channel's gap, which the barrier for electrons subtracts, is unchecked, as are the density, the permittivity and the bonds.", "properties": {}}, "caveats": ["By our own rule, a cell is partly crystallised if its cations' strongest Bragg peak is over half a perfect crystal's. Glassy ones have 0.15 to 0.4 of it, and some lie between.", "The hybrid's gaps of these glasses can miss those of real films by about 2 eV either way. Silica's is 9.9 eV against a measured 8.9 (Afanas'ev and Stesmans, 2000)."], "quench_ps": 15.3, "partly_crystallised": false, "density_g_cm3": 2.541, "optical_permittivity_zz": 2.655, "gap_ev": {"r2scan": 5.198, "hse06": 6.328, "dielectric_dependent_pbe0": 8.335, "dielectric_dependent_pbe0_with_vibrations": 7.912}, "cations": {"Al": {"anions_around": 4.357, "median_bond_angstrom": 1.791}, "Be": {"anions_around": 3.446, "median_bond_angstrom": 1.588}}, "largest_force_left_ev_angstrom": 0.052, "structure_from_learned_potential": {"lattice_angstrom": [[11.135, 0.0, 0.0], [0.0, 11.135, 0.0], [0.0, 0.0, 11.135]], "sites_fractional": [["Be", 0.4655, 0.6625, 0.9294], ["Be", 0.8354, 0.5267, 0.8439], ["O", 0.6572, 0.9144, 0.0117], ["O", 0.8077, 0.709, 0.0781], ["O", 0.3999, 0.692, 0.0545], ["O", 0.8637, 0.9804, 0.9632], ["O", 0.1243, 0.5451, 0.6844], ["O", 0.59, 0.3143, 0.5507], ["Be", 0.8224, 0.382, 0.0398], ["O", 0.6039, 0.4174, 0.3338], ["O", 0.0875, 0.9512, 0.7792], ["Be", 0.417, 0.3338, 0.0994], ["O", 0.1666, 0.4856, 0.0244], ["Be", 0.1601, 0.0424, 0.8553], ["O", 0.2953, 0.0878, 0.8567], ["O", 0.8805, 0.1256, 0.1715], ["O", 0.1108, 0.1205, 0.1672], ["Be", 0.7647, 0.0625, 0.2424], ["Be", 0.7213, 0.0324, 0.9274], ["Al", 0.2263, 0.3657, 0.9413], ["Be", 0.1034, 0.8253, 0.0947], ["O", 0.5889, 0.5961, 0.7007], ["Be", 0.6476, 0.6681, 0.5873], ["O", 0.9772, 0.7808, 0.6251], ["Al", 0.476, 0.5955, 0.1599], ["O", 0.7181, 0.6038, 0.8777], ["O", 0.7288, 0.7697, 0.6821], ["O", 0.5445, 0.7612, 0.8661], ["Be", 0.0326, 0.4449, 0.9686], ["Be", 0.5964, 0.8815, 0.8885], ["Be", 0.1249, 0.0377, 0.4456], ["Al", 0.4724, 0.8209, 0.3396], ["Be", 0.2716, 0.8886, 0.6256], ["O", 0.7092, 0.193, 0.6922], ["Be", 0.7474, 0.6403, 0.2002], ["Be", 0.3822, 0.0761, 0.7441], ["O", 0.4915, 0.1584, 0.7242], ["O", 0.7615, 0.0762, 0.3916], ["O", 0.2545, 0.5013, 0.3873], ["O", 0.9771, 0.5551, 0.8886], ["Be", 0.7907, 0.5957, 0.3928], ["Al", 0.8157, 0.8674, 0.0764], ["O", 0.9114, 0.1672, 0.563], ["O", 0.5992, 0.3698, 0.792], ["Al", 0.9819, 0.0599, 0.0682], ["O", 0.3793, 0.9662, 0.6584], ["Be", 0.9797, 0.1661, 0.2614], ["Be", 0.2116, 0.2223, 0.166], ["Al", 0.5647, 0.974, 0.1245], ["Be", 0.7253, 0.2872, 0.5849], ["O", 0.2843, 0.3928, 0.6014], ["Be", 0.8727, 0.7273, 0.7091], ["O", 0.8973, 0.2008, 0.8014], ["O", 0.9288, 0.8353, 0.3725], ["Be", 0.0941, 0.8572, 0.6623], ["Al", 0.1237, 0.2957, 0.3953], ["O", 0.4627, 0.6656, 0.3046], ["Be", 0.7045, 0.4235, 0.24], ["Al", 0.619, 0.2317, 0.079], ["Be", 0.4858, 0.6266, 0.4347], ["O", 0.2037, 0.3244, 0.2558], ["Be", 0.3601, 0.1432, 0.9701], ["O", 0.8274, 0.3766, 0.5768], ["Be", 0.3272, 0.454, 0.7177], ["Be", 0.2086, 0.8449, 0.4321], ["O", 0.065, 0.1061, 0.9395], ["Be", 0.4679, 0.6093, 0.6266], ["O", 0.9131, 0.5936, 0.4672], ["O", 0.46, 0.8736, 0.1873], ["Be", 0.1576, 0.5954, 0.3574], ["O", 0.5007, 0.3066, 0.9928], ["O", 0.5234, 0.719, 0.5299], ["O", 0.4676, 0.5108, 0.5051], ["Be", 0.3604, 0.8145, 0.1055], ["Be", 0.4859, 0.3557, 0.2961], ["Be", 0.6051, 0.5144, 0.8169], ["Be", 0.8837, 0.0971, 0.4497], ["Al", 0.4661, 0.9666, 0.5225], ["O", 0.1954, 0.1608, 0.4385], ["O", 0.082, 0.3346, 0.8856], ["Be", 0.1157, 0.585, 0.1039], ["Be", 0.8037, 0.8244, 0.3153], ["O", 0.9181, 0.7748, 0.8477], ["Be", 0.4321, 0.1372, 0.1801], ["O", 0.8458, 0.9838, 0.7036], ["Be", 0.0066, 0.9299, 0.3061], ["Be", 0.6466, 0.6974, 0.7835], ["Be", 0.6092, 0.0804, 0.7062], ["Be", 0.3307, 0.1668, 0.3948], ["O", 0.808, 0.3978, 0.903], ["O", 0.1421, 0.7142, 0.4257], ["Be", 0.0124, 0.2185, 0.8708], ["O", 0.7024, 0.5563, 0.5051], ["O", 0.9483, 0.4154, 0.0821], ["Be", 0.0054, 0.5575, 0.7481], ["Be", 0.5612, 0.2756, 0.6965], ["Al", 0.9903, 0.7298, 0.4762], ["Be", 0.4861, 0.243, 0.4862], ["O", 0.3233, 0.1084, 0.254], ["O", 0.7665, 0.9164, 0.2176], ["O", 0.3966, 0.4555, 0.1844], ["Be", 0.1527, 0.4324, 0.6048], ["O", 0.7207, 0.3454, 0.1269], ["Be", 0.5997, 0.4522, 0.4753], ["Be", 0.9821, 0.6874, 0.937], ["O", 0.6481, 0.9805, 0.8079], ["O", 0.0745, 0.7046, 0.0417], ["Al", 0.7491, 0.2692, 0.8349], ["O", 0.5007, 0.5326, 0.9126], ["Be", 0.8591, 0.1248, 0.6873], ["O", 0.9924, 0.0646, 0.3698], ["O", 0.0639, 0.3607, 0.5282], ["O", 0.8149, 0.5093, 0.2669], ["Be", 0.2289, 0.6459, 0.6875], ["Be", 0.7199, 0.9171, 0.6845], ["O", 0.6975, 0.1689, 0.9493], ["O", 0.3537, 0.8673, 0.4373], ["O", 0.7379, 0.707, 0.3215], ["O", 0.2135, 0.779, 0.684], ["O", 0.4903, 0.258, 0.1969], ["Be", 0.9408, 0.303, 0.5573], ["O", 0.1512, 0.9295, 0.3291], ["Be", 0.7063, 0.635, 0.0121], ["O", 0.4414, 0.116, 0.4705], ["O", 0.2889, 0.2547, 0.0472], ["Be", 0.2809, 0.4357, 0.2678], ["Be", 0.8346, 0.5196, 0.5698], ["O", 0.9837, 0.3019, 0.3121], ["O", 0.447, 0.0705, 0.0559], ["O", 0.235, 0.8798, 0.1071], ["Be", 0.3472, 0.434, 0.4813], ["O", 0.0807, 0.556, 0.2411], ["O", 0.353, 0.59, 0.7019], ["O", 0.998, 0.91, 0.1381], ["O", 0.6263, 0.9924, 0.5907], ["O", 0.3401, 0.383, 0.8364], ["O", 0.1561, 0.9334, 0.5455], ["O", 0.3972, 0.3146, 0.4022], ["Al", 0.2158, 0.0021, 0.2092], ["O", 0.641, 0.0994, 0.1772], ["Be", 0.4778, 0.3942, 0.8881], ["Al", 0.9613, 0.4447, 0.2363], ["Al", 0.9366, 0.9308, 0.8209], ["O", 0.6311, 0.5923, 0.1242], ["Be", 0.665, 0.0043, 0.4536], ["O", 0.873, 0.5729, 0.7026], ["O", 0.5711, 0.9268, 0.3935]]}, "structure_after_r2scan": {"lattice_angstrom": [[11.116, -0.046, 0.009], [-0.046, 11.127, 0.051], [0.009, 0.051, 11.17]], "sites_fractional": [["Be", 0.4647, 0.6614, 0.9303], ["Be", 0.8345, 0.5268, 0.8449], ["O", 0.6559, 0.9151, 0.0098], ["O", 0.8101, 0.7093, 0.0769], ["O", 0.398, 0.6906, 0.0545], ["O", 0.8596, 0.9856, 0.9578], ["O", 0.1241, 0.5433, 0.6848], ["O", 0.5875, 0.3158, 0.5541], ["Be", 0.8228, 0.3807, 0.0402], ["O", 0.6059, 0.4147, 0.3356], ["O", 0.0846, 0.9529, 0.779], ["Be", 0.4176, 0.3354, 0.1016], ["O", 0.168, 0.4849, 0.0225], ["Be", 0.1584, 0.0435, 0.8541], ["O", 0.2946, 0.0853, 0.8558], ["O", 0.8843, 0.1251, 0.1706], ["O", 0.113, 0.1184, 0.1669], ["Be", 0.7658, 0.0613, 0.2391], ["Be", 0.7201, 0.0329, 0.9264], ["Al", 0.2265, 0.3677, 0.9375], ["Be", 0.1043, 0.8255, 0.0862], ["O", 0.5895, 0.5949, 0.7018], ["Be", 0.648, 0.6686, 0.5886], ["O", 0.9769, 0.7791, 0.6262], ["Al", 0.4765, 0.5976, 0.162], ["O", 0.7186, 0.6043, 0.8786], ["O", 0.7289, 0.77, 0.6827], ["O", 0.5442, 0.7603, 0.8656], ["Be", 0.033, 0.4459, 0.9676], ["Be", 0.5959, 0.8811, 0.8881], ["Be", 0.1283, 0.0412, 0.4518], ["Al", 0.4693, 0.8256, 0.3332], ["Be", 0.269, 0.8886, 0.6319], ["O", 0.7086, 0.1933, 0.6925], ["Be", 0.7488, 0.6414, 0.1982], ["Be", 0.3826, 0.0722, 0.7446], ["O", 0.4903, 0.1573, 0.7247], ["O", 0.7614, 0.0772, 0.3886], ["O", 0.2508, 0.495, 0.3875], ["O", 0.9768, 0.5558, 0.8882], ["Be", 0.7916, 0.5949, 0.3916], ["Al", 0.8267, 0.868, 0.0753], ["O", 0.9084, 0.1695, 0.5622], ["O", 0.5998, 0.3692, 0.7936], ["Al", 0.9832, 0.0611, 0.0647], ["O", 0.3806, 0.9616, 0.66], ["Be", 0.9809, 0.166, 0.2619], ["Be", 0.1995, 0.2306, 0.1542], ["Al", 0.5622, 0.976, 0.1181], ["Be", 0.723, 0.2888, 0.5861], ["O", 0.2851, 0.3929, 0.6021], ["Be", 0.8718, 0.7276, 0.711], ["O", 0.897, 0.2036, 0.799], ["O", 0.9267, 0.8359, 0.3803], ["Be", 0.0915, 0.8563, 0.6652], ["Al", 0.1283, 0.2979, 0.3951], ["O", 0.463, 0.6687, 0.306], ["Be", 0.7068, 0.4202, 0.2419], ["Al", 0.6184, 0.2318, 0.079], ["Be", 0.4853, 0.6319, 0.4372], ["O", 0.2067, 0.3212, 0.2529], ["Be", 0.356, 0.1421, 0.9694], ["O", 0.8264, 0.3778, 0.5759], ["Be", 0.3286, 0.4547, 0.7167], ["Be", 0.209, 0.844, 0.4329], ["O", 0.066, 0.1108, 0.9374], ["Be", 0.4684, 0.6123, 0.6287], ["O", 0.9138, 0.5912, 0.4667], ["O", 0.4603, 0.8727, 0.1816], ["Be", 0.1572, 0.5936, 0.3579], ["O", 0.5014, 0.3097, 0.9957], ["O", 0.5228, 0.721, 0.535], ["O", 0.4672, 0.5127, 0.5034], ["Be", 0.3588, 0.8139, 0.1023], ["Be", 0.4888, 0.3502, 0.3003], ["Be", 0.605, 0.5141, 0.8183], ["Be", 0.881, 0.0998, 0.4504], ["Al", 0.4668, 0.9611, 0.523], ["O", 0.1982, 0.1623, 0.4404], ["O", 0.0817, 0.3382, 0.8824], ["Be", 0.1196, 0.5846, 0.1018], ["Be", 0.8049, 0.8251, 0.3144], ["O", 0.9174, 0.776, 0.8486], ["Be", 0.4305, 0.135, 0.183], ["O", 0.845, 0.9848, 0.7019], ["Be", 0.0065, 0.9344, 0.3292], ["Be", 0.646, 0.6972, 0.7843], ["Be", 0.6083, 0.0802, 0.7047], ["Be", 0.3338, 0.1595, 0.3957], ["O", 0.808, 0.3975, 0.9039], ["O", 0.1422, 0.7122, 0.4271], ["Be", 0.0124, 0.2215, 0.8671], ["O", 0.7019, 0.5588, 0.5054], ["O", 0.9494, 0.4151, 0.082], ["Be", 0.0048, 0.5558, 0.7481], ["Be", 0.5595, 0.2758, 0.6993], ["Al", 0.9907, 0.7269, 0.4791], ["Be", 0.4843, 0.2414, 0.4916], ["O", 0.3325, 0.0929, 0.2642], ["O", 0.7742, 0.9165, 0.2152], ["O", 0.396, 0.4573, 0.1839], ["Be", 0.1532, 0.4315, 0.6052], ["O", 0.7216, 0.3441, 0.1285], ["Be", 0.5986, 0.4537, 0.4755], ["Be", 0.9829, 0.6875, 0.9365], ["O", 0.6465, 0.9804, 0.8061], ["O", 0.0784, 0.7022, 0.038], ["Al", 0.7485, 0.2696, 0.8349], ["O", 0.5002, 0.5323, 0.9126], ["Be", 0.8568, 0.1265, 0.6868], ["O", 0.9932, 0.0674, 0.3753], ["O", 0.0652, 0.3596, 0.5279], ["O", 0.8161, 0.508, 0.2669], ["Be", 0.2277, 0.6456, 0.6909], ["Be", 0.7191, 0.9177, 0.6836], ["O", 0.6955, 0.1693, 0.949], ["O", 0.3527, 0.866, 0.4342], ["O", 0.741, 0.7061, 0.3193], ["O", 0.2102, 0.7788, 0.6895], ["O", 0.4881, 0.2569, 0.1986], ["Be", 0.94, 0.3048, 0.5559], ["O", 0.1477, 0.929, 0.3308], ["Be", 0.7065, 0.6379, 0.0119], ["O", 0.443, 0.1133, 0.4759], ["O", 0.2859, 0.255, 0.0434], ["Be", 0.2818, 0.4345, 0.2664], ["Be", 0.8337, 0.5205, 0.57], ["O", 0.9872, 0.3018, 0.3115], ["O", 0.4441, 0.0734, 0.0559], ["O", 0.2348, 0.8799, 0.1082], ["Be", 0.3481, 0.4333, 0.4814], ["O", 0.0835, 0.5555, 0.2394], ["O", 0.3525, 0.5914, 0.7015], ["O", 0.9954, 0.9061, 0.1144], ["O", 0.6266, 0.9922, 0.5893], ["O", 0.3418, 0.3825, 0.8345], ["O", 0.1572, 0.9335, 0.5474], ["O", 0.3984, 0.3126, 0.4046], ["Al", 0.2171, 0.0007, 0.2114], ["O", 0.6408, 0.0978, 0.1753], ["Be", 0.4778, 0.3943, 0.8899], ["Al", 0.9622, 0.4447, 0.2356], ["Al", 0.9333, 0.9327, 0.8208], ["O", 0.6307, 0.5956, 0.1242], ["Be", 0.6635, 0.0061, 0.4512], ["O", 0.872, 0.5725, 0.7033], ["O", 0.5708, 0.9256, 0.3925]]}, "run_times": ["r²SCAN and HSE06 on the channel's crystal in our DFT code (8 atoms): 26 s on 16 vCPUs (Intel Xeon).", "melt, quench and vibrations of the glass with PET-MAD, 6 runs (147 atoms): 2,526 to 6,368 s each on 4 vCPUs (AMD EPYC).", "r²SCAN relaxation of the glass in our DFT code, 6 runs (147 atoms): 114 to 233 s each on 16 vCPUs (AMD EPYC).", "levels of the glass in our DFT code, once with HSE06 and twice with dielectric-dependent PBE0, 6 runs (147 atoms): 139 to 283 s each on 16 vCPUs (AMD EPYC, Intel Xeon).", "melt and quench of the insulator on the channel with PET-MAD, 10 runs (272 atoms): 1,223 to 3,339 s each on 16 vCPUs (AMD EPYC, Intel Xeon).", "r²SCAN relaxation of the stack in our DFT code, 10 runs (272 atoms): 116 to 390 s each on 16 vCPUs (AMD EPYC, Intel Xeon)."]}